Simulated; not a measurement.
{"formula": "Ca2Cu4ZnGa3", "space_group": "P-4m2", "property": "Bader charges", "method": {"name": "r²SCAN, with Bader's analysis of the density", "program": "our DFT code", "known_error": "In our tests on over 100 crystals, our DFT code's and VASP's mean charges of an element differed by 0.01 e in the median, and by about 0.3 e at most, in perchlorates, where our DFT code's match a calculation with all the electrons."}, "notes": ["Sites are numbered by element in the order of the structure's list, and are given only where an element's atoms differ by 0.05 e or more.", "A Bader charge is not an oxidation state: in a salt it's usually smaller, and in an alloy it also counts how the atoms share the space.", "Our own script averages the atoms' charges, and gives any maximum of the density on a bond between two like atoms of a non-metal or metalloid to those atoms.", "Electrons between the atoms, as in an electride, count as an atom's unless the density has a maximum there."], "values": {"mean_charges_e": {"Ca": 1.42, "Cu": -0.52, "Zn": -0.06, "Ga": -0.23}, "charges_of_unlike_sites_e": {"Cu1": -0.43, "Cu2": -0.42, "Cu3": -0.61, "Ga1": -0.18, "Ga2": -0.25}, "mean_basin_volumes_Å3": {"Ca": 13.9, "Cu": 17.8, "Zn": 17.1, "Ga": 19.3}}, "structure": {"cell": {"a": 4.206, "c": 9.851}, "sites": [["Ca", "2g", 0, 0.5, 0.2469], ["Cu", "1a", 0, 0, 0], ["Cu", "1b", 0.5, 0.5, 0], ["Cu", "2g", 0, 0.5, 0.6299], ["Zn", "1c", 0.5, 0.5, 0.5], ["Ga", "1d", 0, 0, 0.5], ["Ga", "2g", 0, 0.5, 0.8757]], "relaxed_in": "r²SCAN", "starting_structure": "a calculated one from the Alexandria database"}, "ground_state": {"method": "r²SCAN", "program": "our DFT code", "energy_above_hull_meV_per_atom": 35, "magnetic_order": "none"}, "run_times": {"this_property": ["Our DFT code, r²SCAN single point with Bader charges (10 atoms, 486 k-points): 42 s on 4 vCPUs (AMD EPYC)."]}}